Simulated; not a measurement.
{"formula": "BaCrO4", "space_group": "Pnma", "property": "orbital make-up of the electronic states", "method": {"name": "r²SCAN, with Löwdin's projections of the states", "program": "our DFT code", "known_error": "In our tests on 61 crystals, our DFT code and VASP agreed within 0.05 eV on a centre and 1 point on a share nine times in ten, but another choice of orbitals often changes a share by 10 to 60% of itself, and typically moves a centre by 0.1 eV, or by 0.3 for an early metal's d and 0.7 for a metal's p."}, "notes": ["Our DFT code projects the states on free atoms' orbitals, made orthogonal by Löwdin's method, and our own script averages over energy, so counts and shares are approximate.", "A shell's centre is the mean energy of the middle 80% of its filled states, over all its element's atoms, and its marks are the means around their 10% and 90% points. Its count includes its share of the bonds, so a formally empty shell has one too.", "What a shell has below the lowest energy that is counted, as in the 2s bands of N, O and F, is left out, so its count can be short.", "Energies are from the valence-band top, and states are counted down to −12 eV, or −17 for Ba 5p. A shell may have gaps between its marks, so its centre is a mean and needn't be a level. Weight in a distant band can pull a mark far out, and the centre too.", "The shares of the highest filled and the lowest empty state are means over any states that are degenerate with them. Those within 0.3 eV can differ, since a flatter band nearby can outweigh that state.", "The rest of the states lies in shells that aren't named, such as most elements' outer s, or in no orbital, as between the atoms. Most metals' empty p shells aren't projected on, so their neighbours' counts and shares take in part of that weight.", "The empty d shell of Ba is projected on for the shares, and not for the counts.", "The d shell of Ba is wide enough to take in part of the neighbours' states, so its weight in the filled states can be too high.", "These states are calculated without spin–orbit coupling, which would split Ba 5p.", "The remaining notes are on the crystal's structure and ground state.", "In a chromate or an alkali metal's vanadate, the gap in r²SCAN can be too wide, as four were by 15 to 23% in our tests."], "values": {"filled_shells": {"Ba 5p": {"electrons_per_atom": 5.9, "centre_eV": -9.82, "lower_mark_eV": -9.9, "upper_mark_eV": -8.9}, "Cr 3d": {"electrons_per_atom": 3.9, "centre_eV": -3.38, "lower_mark_eV": -3.8, "upper_mark_eV": -3.0}, "O 2p": {"electrons_per_atom": 4.8, "centre_eV": -1.82, "lower_mark_eV": -3.6, "upper_mark_eV": -0.3}}, "shares_within_0.3_eV_of_the_valence_band_top_percent": {"O 2p": 97, "Ba 5d": 1, "the rest": 1}, "shares_within_0.3_eV_of_the_conduction_band_bottom_percent": {"Cr 3d": 55, "O 2p": 37, "Ba 5d": 3, "the rest": 5}, "shares_of_the_highest_filled_state_percent": {"O 2p": 99, "the rest": 1}, "shares_of_the_lowest_empty_state_percent": {"Cr 3d": 55, "O 2p": 33, "Ba 5d": 2, "the rest": 11}}, "structure": {"cell": {"a": 9.103, "b": 5.534, "c": 7.336}, "sites": [["Ba", "4c", 0.1836, 0.25, 0.1557], ["Cr", "4c", 0.0579, 0.25, 0.6939], ["O", "4c", 0.1822, 0.25, 0.5333], ["O", "4c", 0.3907, 0.25, 0.8855], ["O", "8d", 0.0816, 0.0092, 0.8222]], "relaxed_in": "r²SCAN", "starting_structure": "a calculated one from the Materials Project"}, "ground_state": {"method": "r²SCAN", "program": "our DFT code", "energy_above_hull_meV_per_atom": 0, "magnetic_order": "none"}, "notes_on_the_results": {"notes": ["The highest energy at which Ba 5p holds most of the states is −9.51 eV, and the next band begins 5.45 eV above that.", "The remaining notes are on the crystal's structure and ground state.", "The crystal's relaxation began in space group P2_12_12_1 with 24 atoms in the primitive cell, and ended within 0.03 Å of the higher symmetry of space group Pnma."]}, "run_times": {"this_property": ["Our DFT code, r²SCAN single point with density of states, 2 runs (24 atoms, 60 k-points, 480-point k-mesh for the density of states): 62 to 63 s each on 16 vCPUs (AMD EPYC).", "Of these, the runs added for the analysis of the shells (methods run: r²SCAN) used 17 vCPU-minutes.", "Of these, the runs added for the analysis of the band edges (methods run: r²SCAN) used 17 vCPU-minutes.", "A calculation may also rest on runs that weren't added for it."]}}